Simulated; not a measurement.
{"material": "amorphous SiO₂/largely crystalline HfO₂ with an oxide layer of 75% Zr and 25% Sc", "family": "dipole layers between amorphous silica and largely crystalline hafnia", "design": {"dopant": "Zr", "codopant": "Sc", "share": 25}, "added_cations_1e14_per_cm2": {"Sc": 1.81, "Zr": 5.44}, "method": "Learned potentials made this structure. NEP89 quenched the two films, and PET-MAD relaxed them, and then, with every mass set to 25 u, melted the middle of the stack at 5000 K, held it at 3200 K for 4.5 ps, cooled it to 1400 K in 9 ps and then to 100 K, and relaxed it. r²SCAN at 500 eV (PAW, Γ point, dipole correction) then relaxed it for up to 12 steps, towards 0.12 eV/Å. Atoms tagged 0 stayed where the potentials put them, and those tagged 2 moved as one body. The undoped stacks' and crystalline oxides' values were calculated beforehand in the DFT code, with the same PAW files. A threshold shift is the vacuum step of a blank, which is the same stack with a layer of HfO₂, less this stack's.", "check_against_measurements": "This method missed its check: for six elements, differences between mean shifts were 0.32 V off, where 0.25 was allowed and predicting no change gives 0.44. That supports a large change's direction, and not its size. The other quantities are unchecked. Measured with Sc alone, in other stacks: −0.05 V for a whole film of its oxide, with fixed charge taken out (Adachi et al., ECS Transactions 11(4), 157, 2007). No measured shift was compared for Zr.", "limits": "There is no silicon channel, gate metal or fixed charge, and the layer was put at the interface by hand. The potentials have no explicit long-range electrostatics. PET-MAD's energies favour large dipoles more than r²SCAN's do, so it probably exaggerates differences between layers. The slab's free faces can set its gap. The melt's height is fixed by an assumed volume for each oxide, which the added thickness mostly repeats.", "note": "This is one small glass. Its step scatters from glass to glass by 0.6 to 1.2 V, depending on the layer, so only the mean of many is a prediction. A state's shares are as the DFT code divides it among the atoms, and another division would give other shares.", "zero_of_the_shifts": "The blank only adds HfO₂ to HfO₂, which should shift nothing, yet its vacuum step lies 0.26 ± 0.05 V from that of the stack with no layer, for an unknown cause. So the zero of these shifts is unsure by about that much, and those from the blank were mostly more negative than the measured ones. This layer's mean shift is negative from the blank and positive from the stack with no layer, so the calculation doesn't show which way it moves a threshold.", "threshold_shift_of_all_cells_V": {"mean": -0.095, "standard_error": 0.066, "cells": 127, "mean_from_the_stack_with_no_layer": 0.167}, "r2SCAN": {"vacuum_step_hafnia_less_silica_eV": -1.694, "slab_gap_eV": 4.281, "highest_filled_state_shares": {"Si": 0.02, "O": 0.95, "Hf": 0.03, "Zr": 0.0, "Sc": 0.0}, "lowest_empty_state_shares": {"Si": 0.01, "O": 0.29, "Hf": 0.15, "Zr": 0.24, "Sc": 0.31}, "threshold_shift_V": -0.388, "largest_force_left_eV_per_angstrom": 0.107, "dopants": {"Sc": {"effective_coordination_number": 4.59, "oxygen_bond_angstrom": 2.084, "share_of_its_oxygens_on_Si": 0.6, "share_of_its_oxygens_on_Hf": 0.3}, "Zr": {"effective_coordination_number": 5.1, "oxygen_bond_angstrom": 2.089, "share_of_its_oxygens_on_Si": 0.44, "share_of_its_oxygens_on_Hf": 0.44}}, "Si_O_Si_bridges": 41, "oxygens_on_one_Si": 14, "O_O_bonds": 0}, "structure_from_the_learned_potentials": {"cell_angstrom": [10.5, 10.5, 29.0], "elements": "Si Si Si O O Si O Si O O O O O Si O Si O Si O O O Si O O Si O O O O O Si Si Si O Si Si O Si O O O O Si O Si O O O O O Si Si O O O Si Si O O O Si O O Si O O O O O O O O Hf O O O Hf O O O O O O O O O O O Hf Hf O O O O Hf O Hf Hf Hf Hf Hf O O O O Hf O Hf O Hf Hf O O O O Hf O O Hf O Hf Hf Hf O O Hf Hf O Hf Hf O O O O Hf O O O O O O O O O O O Zr Zr O Sc O Zr Zr O O O O O O O Sc Zr O Zr O O O", "tags": "10000010011110101010001000001111110011000001101000111111111011110110100012221221221222211111122111212121121212221121112221122111221221211122122111111111111111111111111", "positions_angstrom": [[3.584, 9.331, 12.314], [4.351, 6.326, 8.803], [2.448, 8.462, 7.954], [2.838, 4.144, 6.114], [7.627, 9.33, 5.256], [5.653, 1.527, 7.703], [4.97, 0.911, 9.04], [7.677, 0.293, 5.95], [6.146, 0.677, 6.384], [9.333, 0.759, 14.3], [5.015, 8.549, 12.388], [3.89, 6.337, 10.373], [1.309, 2.001, 12.022], [7.079, 5.138, 6.056], [4.589, 8.218, 16.394], [1.261, 4.443, 6.364], [0.095, 3.135, 9.957], [0.442, 7.311, 6.304], [3.556, 10.088, 10.889], [1.574, 8.473, 6.57], [0.241, 3.421, 5.562], [9.214, 2.897, 5.879], [4.506, 6.242, 13.499], [8.537, 1.519, 5.22], [8.112, 7.9, 5.886], [5.745, 7.101, 8.644], [7.882, 7.853, 7.507], [10.353, 6.924, 7.755], [0.393, 6.067, 10.061], [8.877, 10.299, 12.074], [0.12, 7.522, 9.267], [8.713, 9.874, 10.506], [8.042, 7.359, 11.258], [9.485, 7.396, 11.993], [7.291, 6.694, 8.496], [4.309, 4.074, 6.792], [0.763, 9.504, 14.493], [5.715, 7.308, 13.111], [3.362, 9.729, 8.302], [4.557, 2.524, 7.105], [8.149, 4.062, 5.495], [8.451, 0.153, 7.368], [8.473, 1.536, 8.237], [9.742, 8.804, 9.763], [3.532, 0.326, 9.485], [7.405, 5.312, 7.648], [1.544, 8.276, 9.27], [3.285, 7.091, 7.868], [7.002, 2.208, 8.306], [9.685, 7.836, 5.452], [0.249, 0.442, 15.022], [1.415, 2.748, 13.469], [8.114, 6.476, 9.868], [6.483, 5.214, 15.913], [7.464, 8.816, 10.703], [8.35, 10.154, 13.634], [1.532, 2.544, 10.537], [8.763, 0.802, 9.703], [2.911, 3.288, 13.667], [4.376, 4.826, 8.227], [9.681, 4.42, 14.777], [6.289, 7.604, 14.609], [2.151, 4.124, 10.495], [0.812, 4.58, 9.561], [0.984, 4.418, 7.983], [2.374, 1.503, 9.615], [8.689, 8.634, 14.176], [9.368, 2.627, 7.477], [8.467, 3.414, 15.041], [7.318, 6.586, 5.322], [1.026, 5.926, 5.726], [5.529, 4.662, 5.867], [1.232, 9.912, 19.663], [3.807, 6.385, 21.958], [6.294, 1.139, 23.717], [3.807, 9.884, 21.96], [6.63, 2.888, 19.602], [6.336, 6.385, 21.76], [1.089, 6.381, 21.781], [5.22, 4.568, 20.038], [6.293, 4.636, 23.714], [3.495, 1.131, 23.778], [7.746, 1.037, 19.53], [8.734, 8.133, 23.78], [1.049, 4.632, 23.737], [6.294, 8.142, 23.71], [9.063, 2.878, 21.966], [8.005, 3.106, 17.948], [6.642, 9.877, 19.749], [3.933, 8.252, 18.4], [5.233, 8.092, 20.076], [10.478, 4.618, 20.186], [2.816, 2.759, 18.082], [6.336, 9.892, 21.756], [2.346, 6.382, 23.361], [5.096, 6.303, 18.111], [1.428, 6.529, 19.753], [9.296, 4.625, 18.528], [10.181, 1.13, 22.26], [9.287, 1.268, 18.043], [7.587, 9.883, 23.345], [0.06, 6.283, 18.261], [1.09, 9.883, 21.78], [5.208, 1.216, 20.051], [2.478, 4.731, 19.642], [2.345, 2.881, 23.36], [5.395, 2.97, 17.933], [10.178, 4.63, 22.263], [7.74, 8.185, 19.593], [7.587, 6.383, 23.347], [2.346, 9.882, 23.361], [9.063, 9.881, 21.964], [10.456, 8.05, 20.095], [2.708, 9.896, 18.132], [6.338, 2.881, 21.758], [1.381, 2.827, 19.679], [4.352, 0.766, 16.293], [10.467, 1.171, 20.075], [7.586, 2.879, 23.346], [3.494, 8.132, 23.777], [4.925, 4.635, 22.241], [3.95, 4.474, 18.29], [6.584, 6.354, 19.553], [1.091, 2.876, 21.778], [3.809, 2.884, 21.962], [9.274, 7.987, 18.181], [3.913, 1.062, 18.362], [10.117, 7.535, 16.157], [4.924, 8.136, 22.239], [4.926, 1.134, 22.24], [2.526, 8.215, 20.028], [1.05, 8.134, 23.738], [8.733, 4.629, 23.778], [3.34, 5.096, 16.39], [10.179, 8.132, 22.263], [7.751, 4.651, 19.918], [10.02, 9.826, 18.416], [10.425, 4.645, 16.238], [1.05, 1.134, 23.738], [8.736, 1.129, 23.779], [10.478, 2.924, 18.259], [9.064, 6.382, 21.968], [3.493, 4.634, 23.776], [8.033, 6.231, 17.926], [2.416, 6.948, 17.876], [6.882, 6.7, 12.186], [0.019, 7.771, 13.768], [1.23, 6.205, 16.349], [0.222, 3.804, 13.679], [8.018, 7.009, 15.564], [10.497, 0.837, 16.54], [6.223, 9.863, 16.072], [4.853, 6.295, 15.744], [1.491, 6.489, 14.394], [9.185, 5.897, 14.297], [3.64, 10.498, 13.431], [7.672, 8.665, 16.849], [2.477, 1.091, 19.918], [6.83, 10.36, 14.165], [5.532, 2.585, 14.656], [3.004, 6.259, 12.071], [6.843, 2.985, 16.055], [5.397, 9.9, 18.199], [3.843, 1.609, 14.545], [7.367, 0.982, 16.695], [2.432, 8.154, 12.379], [1.435, 1.53, 14.572]]}, "structure_after_r2SCAN": {"cell_angstrom": [10.5, 10.5, 29.0], "elements": "Si Si Si O O Si O Si O O O O O Si O Si O Si O O O Si O O Si O O O O O Si Si Si O Si Si O Si O O O O Si O Si O O O O O Si Si O O O Si Si O O O Si O O Si O O O O O O O O Hf O O O Hf O O O O O O O O O O O Hf Hf O O O O Hf O Hf Hf Hf Hf Hf O O O O Hf O Hf O Hf Hf O O O O Hf O O Hf O Hf Hf Hf O O Hf Hf O Hf Hf O O O O Hf O O O O O O O O O O O Zr Zr O Sc O Zr Zr O O O O O O O Sc Zr O Zr O O O", "tags": "10000010011110101010001000001111110011000001101000111111111011110110100012221221221222211111122111212121121212221121112221122111221221211122122111111111111111111111111", "positions_angstrom": [[3.63, 9.312, 12.245], [4.351, 6.326, 8.803], [2.448, 8.462, 7.954], [2.838, 4.144, 6.114], [7.627, 9.33, 5.256], [5.653, 1.527, 7.703], [4.986, 0.905, 9.04], [7.677, 0.293, 5.95], [6.146, 0.677, 6.384], [9.469, 0.732, 14.229], [5.072, 8.546, 12.272], [3.891, 6.321, 10.371], [1.393, 1.908, 11.923], [7.079, 5.138, 6.056], [4.674, 8.172, 16.216], [1.261, 4.443, 6.364], [0.09, 3.132, 9.949], [0.442, 7.311, 6.304], [3.53, 10.132, 10.868], [1.574, 8.473, 6.57], [0.241, 3.421, 5.562], [9.214, 2.897, 5.879], [4.606, 6.236, 13.404], [8.537, 1.519, 5.22], [8.112, 7.9, 5.886], [5.745, 7.101, 8.644], [7.882, 7.853, 7.507], [10.353, 6.924, 7.755], [0.404, 6.056, 10.055], [9.025, 10.294, 12.005], [0.135, 7.512, 9.259], [8.773, 9.883, 10.456], [8.118, 7.378, 11.208], [9.578, 7.421, 11.9], [7.291, 6.694, 8.496], [4.309, 4.074, 6.792], [0.914, 9.479, 14.338], [5.786, 7.325, 13.005], [3.362, 9.729, 8.302], [4.557, 2.524, 7.105], [8.149, 4.062, 5.495], [8.451, 0.153, 7.368], [8.473, 1.536, 8.237], [9.765, 8.829, 9.672], [3.533, 0.342, 9.451], [7.405, 5.312, 7.648], [1.564, 8.254, 9.28], [3.285, 7.091, 7.868], [7.002, 2.208, 8.306], [9.685, 7.836, 5.452], [0.404, 0.401, 14.895], [1.509, 2.713, 13.33], [8.166, 6.486, 9.832], [6.612, 5.178, 15.714], [7.52, 8.839, 10.688], [8.48, 10.14, 13.546], [1.543, 2.52, 10.458], [8.785, 0.826, 9.692], [2.995, 3.288, 13.504], [4.376, 4.826, 8.227], [9.761, 4.366, 14.586], [6.381, 7.635, 14.498], [2.162, 4.097, 10.458], [0.814, 4.574, 9.556], [0.984, 4.418, 7.983], [2.371, 1.51, 9.498], [8.808, 8.62, 14.081], [9.368, 2.627, 7.477], [8.558, 3.348, 14.848], [7.318, 6.586, 5.322], [1.026, 5.926, 5.726], [5.529, 4.662, 5.867], [1.368, 9.842, 19.448], [3.969, 6.31, 21.741], [6.456, 1.064, 23.5], [3.969, 9.81, 21.743], [6.776, 2.816, 19.394], [6.498, 6.311, 21.543], [1.251, 6.306, 21.564], [5.364, 4.491, 19.828], [6.455, 4.562, 23.498], [3.657, 1.057, 23.561], [7.884, 0.964, 19.34], [8.896, 8.058, 23.564], [1.211, 4.557, 23.52], [6.456, 8.067, 23.493], [9.225, 2.804, 21.749], [8.142, 3.033, 17.754], [6.798, 9.793, 19.534], [4.059, 8.188, 18.213], [5.387, 8.02, 19.868], [10.626, 4.547, 19.971], [2.964, 2.69, 17.894], [6.498, 9.817, 21.539], [2.508, 6.308, 23.144], [5.235, 6.236, 17.907], [1.571, 6.452, 19.539], [9.439, 4.55, 18.313], [10.343, 1.055, 22.044], [9.413, 1.204, 17.845], [7.749, 9.809, 23.128], [0.213, 6.19, 18.042], [1.252, 9.809, 21.563], [5.353, 1.152, 19.839], [2.626, 4.66, 19.444], [2.507, 2.806, 23.143], [5.543, 2.924, 17.723], [10.34, 4.555, 22.046], [7.889, 8.099, 19.392], [7.749, 6.308, 23.13], [2.508, 9.808, 23.144], [9.225, 9.806, 21.747], [10.605, 7.962, 19.873], [2.834, 9.824, 17.93], [6.5, 2.807, 21.541], [1.523, 2.759, 19.465], [4.505, 0.739, 16.121], [10.611, 1.105, 19.863], [7.748, 2.805, 23.13], [3.656, 8.058, 23.56], [5.087, 4.56, 22.024], [4.089, 4.402, 18.101], [6.738, 6.29, 19.339], [1.253, 2.802, 21.562], [3.971, 2.809, 21.745], [9.429, 7.912, 17.967], [4.047, 0.984, 18.168], [10.285, 7.469, 15.955], [5.086, 8.062, 22.022], [5.088, 1.06, 22.024], [2.668, 8.143, 19.829], [1.212, 8.059, 23.521], [8.895, 4.555, 23.562], [3.462, 5.01, 16.194], [10.341, 8.058, 22.046], [7.894, 4.588, 19.705], [10.103, 9.753, 18.254], [10.527, 4.571, 16.038], [1.212, 1.059, 23.521], [8.898, 1.054, 23.562], [10.619, 2.858, 18.052], [9.226, 6.307, 21.752], [3.655, 4.559, 23.559], [8.178, 6.163, 17.703], [2.559, 6.87, 17.672], [6.966, 6.698, 12.123], [0.14, 7.756, 13.658], [1.376, 6.094, 16.142], [0.302, 3.756, 13.489], [8.102, 6.922, 15.411], [10.714, 0.736, 16.432], [6.33, 9.765, 15.885], [4.969, 6.239, 15.596], [1.608, 6.374, 14.175], [9.269, 5.847, 14.137], [3.734, 10.448, 13.392], [7.798, 8.598, 16.686], [2.61, 1.014, 19.715], [6.947, 10.358, 14.02], [5.632, 2.59, 14.464], [3.02, 6.212, 12.084], [6.956, 2.888, 15.872], [5.525, 9.827, 18.006], [3.951, 1.614, 14.4], [7.501, 0.906, 16.525], [2.491, 8.135, 12.334], [1.556, 1.527, 14.464]]}, "run_times": ["melt and quench of 2 cells with the learned potential PET-MAD, 64 runs (167 atoms): 2,352 to 5,204 s each on 4 vCPUs (AMD EPYC, Intel Xeon).", "r²SCAN relaxation, 128 runs (167 atoms): 99 to 1,208 s each on 16 vCPUs (AMD EPYC, Intel Xeon).", "HSE06 single point, 4 runs (167 atoms): 460 to 646 s each on 16 vCPUs (AMD EPYC)."]}